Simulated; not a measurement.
{"formula": "Ca8AgZn2", "space_group": "C2/m", "property": "Bader charges", "method": {"name": "r²SCAN, with Bader's analysis of the density", "program": "our DFT code", "known_error": "In our tests on over 100 crystals, our DFT code's and VASP's mean charges of an element differed by 0.01 e in the median, and by about 0.3 e at most, in perchlorates, where our DFT code's match a calculation with all the electrons."}, "notes": ["Sites are numbered by element in the order of the structure's list, and are given only where an element's atoms differ by 0.05 e or more.", "A Bader charge is not an oxidation state: in a salt it's usually smaller, and in an alloy it also counts how the atoms share the space.", "Our own script averages the atoms' charges, and gives any maximum of the density on a bond between two like atoms of a non-metal or metalloid to those atoms.", "Electrons between the atoms, as in an electride, count as an atom's unless the density has a maximum there."], "caution": "The crystal's structure or ground state is in some doubt; see the notes after the results.", "structure": {"cell": {"a": 18.903, "b": 5.292, "c": 7.384, "beta": 106.96}, "sites": [["Ca", "4i", 0.0951, 0, 0.4509], ["Ca", "4i", 0.1682, 0, 0.9687], ["Ca", "4i", 0.2949, 0, 0.682], ["Ca", "4i", 0.4671, 0, 0.2095], ["Ag", "2a", 0, 0, 0], ["Zn", "4i", 0.3154, 0, 0.2877]], "relaxed_in": "r²SCAN", "starting_structure": "a calculated one from the Alexandria database"}, "values": {"mean_charges_e": {"Ca": 1.13, "Ag": -3.01, "Zn": -3.01}, "charges_of_unlike_sites_e": {"Ca1": 1.05, "Ca2": 1.19, "Ca3": 1.12, "Ca4": 1.15}, "mean_basin_volumes_Å3": {"Ca": 20.3, "Ag": 66.8, "Zn": 62.0}}, "ground_state": {"method": "r²SCAN", "program": "our DFT code", "energy_above_hull_meV_per_atom": 35, "magnetic_order": "ferromagnetic", "kind_of_order_is_decided_in_this_method": false}, "notes_on_the_results": {"notes": ["The remaining notes are on the crystal's structure and ground state.", "The magnetic order is undecided, since a rougher run with opposed spins, which are slight within the atomic spheres, ended near or below parallel spins and wasn't followed up. DFT often gives a metal weak moments that the real one lacks, so this one's may not be real."]}, "run_times": {"this_property": ["Our DFT code, r²SCAN single point with Bader charges (11 atoms, 240 k-points, spin-polarised): 73 s on 16 vCPUs (AMD EPYC)."]}}